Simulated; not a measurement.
{"material": "amorphous SiO₂/largely crystalline HfO₂ with an oxide layer of 75% Mg and 25% Li", "family": "dipole layers between amorphous silica and largely crystalline hafnia", "design": {"dopant": "Mg", "codopant": "Li", "share": 25}, "added_cations_1e14_per_cm2": {"Li": 1.81, "Mg": 5.44}, "method": "Learned potentials made this structure. NEP89 quenched the two films, and PET-MAD relaxed them, and then, with every mass set to 25 u, melted the middle of the stack at 5000 K, held it at 3200 K for 4.5 ps, cooled it to 1400 K in 9 ps and then to 100 K, and relaxed it. r²SCAN at 500 eV (PAW, Γ point, dipole correction) then relaxed it for up to 12 steps, towards 0.12 eV/Å. Atoms tagged 0 stayed where the potentials put them, and those tagged 2 moved as one body. The undoped stacks' and crystalline oxides' values were calculated beforehand in the DFT code, with the same PAW files. A threshold shift is the vacuum step of a blank, which is the same stack with a layer of HfO₂, less this stack's.", "check_against_measurements": "This method missed its check: for six elements, differences between mean shifts were 0.32 V off, where 0.25 was allowed and predicting no change gives 0.44. That supports a large change's direction, and not its size. The other quantities are unchecked. No measured shift was compared for Li.", "limits": "There is no silicon channel, gate metal or fixed charge, and the layer was put at the interface by hand. The potentials have no explicit long-range electrostatics. PET-MAD's energies favour large dipoles more than r²SCAN's do, so it probably exaggerates differences between layers. The slab's free faces can set its gap. The melt's height is fixed by an assumed volume for each oxide, which the added thickness mostly repeats.", "note": "This is one small glass. Its step scatters from glass to glass by 0.6 to 1.2 V, depending on the layer, so only the mean of many is a prediction. A state's shares are as the DFT code divides it among the atoms, and another division would give other shares.", "zero_of_the_shifts": "The blank only adds HfO₂ to HfO₂, which should shift nothing, yet its vacuum step lies 0.26 ± 0.05 V from that of the stack with no layer, for an unknown cause. So the zero of these shifts is unsure by about that much, and those from the blank were mostly more negative than the measured ones.", "threshold_shift_of_all_cells_V": {"mean": -0.521, "standard_error": 0.086, "cells": 126, "mean_from_the_stack_with_no_layer": -0.262}, "r2SCAN": {"vacuum_step_hafnia_less_silica_eV": -0.398, "slab_gap_eV": 3.919, "highest_filled_state_shares": {"O": 0.96, "Si": 0.0, "Hf": 0.04, "Li": 0.0, "Mg": 0.0}, "lowest_empty_state_shares": {"O": 0.58, "Si": 0.08, "Hf": 0.15, "Li": 0.02, "Mg": 0.17}, "threshold_shift_V": -0.891, "largest_force_left_eV_per_angstrom": 0.063, "dopants": {"Li": {"effective_coordination_number": 3.26, "oxygen_bond_angstrom": 1.922, "share_of_its_oxygens_on_Si": 0.43, "share_of_its_oxygens_on_Hf": 0.71}, "Mg": {"effective_coordination_number": 4.18, "oxygen_bond_angstrom": 2.018, "share_of_its_oxygens_on_Si": 0.41, "share_of_its_oxygens_on_Hf": 0.64}}, "Si_O_Si_bridges": 43, "oxygens_on_one_Si": 10, "O_O_bonds": 0}, "structure_from_the_learned_potentials": {"cell_angstrom": [10.5, 10.5, 28.0], "elements": "O O O Si O Si Si Si Si O O O Si O O Si O O Si O Si O O Si O Si O Si O Si O O O O O Si O O Si O Si O O O O O O Si O O O O O O O Si O Si Si Si Si O Si O O O O O Si O O O O Hf O Hf Hf O O O O O O O O O Hf Hf O O O Hf O Hf O O O O Hf O Hf O O O Hf O Hf Hf O O O O Hf Hf Hf O Hf Hf O Hf O O O Hf Hf Hf O O O Hf O Hf O O O O O O O O Hf O O O Li Mg O Mg O O O Mg O Mg Mg O Mg Li O", "tags": "101001111001011111000011000010001111110101010010000100011110101101010100221221221222211121211122222122112111212212211112111122121221112121111222111111111111111", "positions_angstrom": [[2.605, 5.156, 10.354], [8.64, 5.703, 7.598], [2.211, 9.772, 9.179], [5.654, 4.928, 6.788], [6.681, 10.021, 8.898], [5.841, 0.921, 9.178], [0.759, 2.521, 11.017], [2.454, 6.36, 11.416], [1.46, 4.714, 9.27], [6.353, 4.644, 8.234], [8.553, 8.902, 7.48], [9.882, 1.773, 11.389], [1.719, 0.686, 8.579], [9.526, 9.791, 12.329], [9.044, 6.471, 11.915], [8.96, 0.443, 11.351], [4.526, 0.475, 9.921], [10.279, 7.83, 13.817], [2.967, 1.622, 6.01], [2.766, 3.223, 5.699], [8.082, 9.222, 8.977], [2.188, 3.916, 8.068], [8.077, 7.78, 9.762], [9.986, 9.451, 13.818], [8.873, 7.211, 5.451], [7.969, 4.474, 8.445], [9.904, 9.843, 5.439], [2.728, 4.519, 6.652], [7.024, 1.598, 19.08], [0.227, 0.651, 5.98], [0.451, 7.987, 6.82], [4.494, 1.259, 5.516], [5.132, 1.939, 12.277], [9.008, 10.238, 9.878], [8.217, 5.016, 9.96], [2.921, 8.368, 9.39], [1.53, 1.583, 9.926], [6.397, 6.566, 11.225], [8.563, 2.838, 6.057], [3.036, 8.5, 14.708], [8.208, 5.837, 6.027], [6.626, 2.118, 10.02], [2.876, 1.287, 7.604], [2.673, 0.34, 15.972], [8.455, 3.114, 7.671], [5.592, 3.574, 5.923], [1.235, 6.051, 12.439], [9.53, 8.482, 6.266], [0.432, 0.506, 7.595], [6.58, 5.996, 5.98], [1.726, 0.815, 5.318], [2.095, 7.74, 10.671], [4.114, 5.325, 6.914], [0.811, 6.047, 8.606], [7.326, 1.817, 5.642], [10.226, 6.416, 13.036], [3.472, 0.139, 13.455], [2.442, 10.022, 14.542], [5.094, 7.615, 11.32], [1.43, 6.865, 7.354], [6.589, 2.22, 11.665], [1.761, 5.754, 6.203], [7.994, 6.462, 10.672], [0.396, 3.857, 10.119], [8.563, 4.352, 5.371], [4.027, 6.468, 11.993], [5.712, 1.647, 7.755], [4.47, 8.098, 9.901], [5.797, 2.002, 6.184], [7.528, 0.882, 11.973], [2.737, 7.598, 7.985], [9.898, 2.016, 5.676], [8.14, 3.016, 20.869], [9.613, 10.015, 22.254], [0.399, 9.622, 17.044], [9.615, 3.016, 22.254], [1.776, 8.265, 21.15], [5.793, 8.182, 15.663], [0.409, 4.764, 22.621], [2.889, 6.515, 20.866], [5.663, 0.324, 15.392], [5.61, 6.517, 20.672], [8.468, 1.267, 22.682], [3.217, 4.766, 22.68], [8.137, 6.519, 20.87], [4.813, 6.024, 16.875], [1.776, 3.998, 14.29], [2.054, 9.933, 17.979], [0.408, 8.266, 22.624], [3.36, 2.844, 14.585], [5.609, 10.016, 20.673], [4.262, 1.726, 15.97], [8.918, 9.906, 14.958], [0.537, 6.553, 18.617], [0.362, 3.015, 20.666], [5.657, 1.265, 22.629], [2.891, 3.016, 20.865], [8.468, 8.268, 22.682], [4.363, 3.014, 22.256], [3.521, 2.996, 17.524], [7.026, 1.267, 21.158], [3.216, 1.266, 22.679], [7.945, 4.637, 16.126], [8.151, 2.278, 14.385], [7.028, 4.766, 21.156], [1.667, 8.219, 19.05], [6.617, 6.323, 15.797], [9.106, 8.745, 16.848], [0.36, 10.014, 20.667], [1.246, 6.582, 16.692], [0.36, 6.516, 20.667], [8.469, 4.768, 22.681], [3.131, 6.952, 16.071], [7.024, 8.267, 21.159], [1.778, 4.764, 21.15], [1.682, 1.31, 18.798], [5.576, 9.339, 17.416], [8.2, 3.677, 17.817], [9.896, 4.716, 18.014], [4.36, 10.015, 22.257], [6.29, 8.027, 18.636], [5.308, 8.844, 12.312], [1.844, 4.852, 19.018], [5.352, 2.49, 18.635], [1.777, 1.266, 21.15], [9.614, 6.516, 22.253], [9.41, 7.58, 18.392], [5.658, 4.765, 22.626], [3.6, 8.647, 17.346], [4.361, 6.514, 22.256], [5.612, 3.015, 20.672], [7.655, 1.124, 15.744], [6.587, 4.51, 18.855], [8.502, 7.12, 15.861], [3.216, 8.266, 22.678], [4.593, 0.66, 17.95], [0.408, 1.266, 22.621], [7.622, 9.985, 17.292], [1.028, 3.592, 16.073], [8.87, 1.94, 17.179], [1.558, 3.198, 17.982], [2.888, 10.016, 20.866], [8.137, 10.017, 20.869], [5.656, 8.266, 22.631], [8.511, 0.627, 18.597], [7.974, 4.107, 13.961], [7.037, 3.69, 12.184], [5.019, 9.272, 14.233], [2.833, 5.577, 14.638], [6.466, 5.575, 14.053], [0.915, 10.154, 14.092], [4.546, 0.141, 11.758], [6.122, 2.542, 16.722], [5.661, 5.042, 12.415], [9.846, 5.527, 16.051], [10.01, 5.15, 14.054], [5.478, 6.262, 18.746], [3.387, 2.056, 12.902], [1.577, 2.938, 12.38]]}, "structure_after_r2SCAN": {"cell_angstrom": [10.5, 10.5, 28.0], "elements": "O O O Si O Si Si Si Si O O O Si O O Si O O Si O Si O O Si O Si O Si O Si O O O O O Si O O Si O Si O O O O O O Si O O O O O O O Si O Si Si Si Si O Si O O O O O Si O O O O Hf O Hf Hf O O O O O O O O O Hf Hf O O O Hf O Hf O O O O Hf O Hf O O O Hf O Hf Hf O O O O Hf Hf Hf O Hf Hf O Hf O O O Hf Hf Hf O O O Hf O Hf O O O O O O O O Hf O O O Li Mg O Mg O O O Mg O Mg Mg O Mg Li O", "tags": "101001111001011111000011000010001111110101010010000100011110101101010100221221221222211121211122222122112111212212211112111122121221112121111222111111111111111", "positions_angstrom": [[2.593, 5.141, 10.339], [8.64, 5.703, 7.598], [2.21, 9.766, 9.165], [5.654, 4.928, 6.788], [6.681, 10.021, 8.898], [5.819, 0.899, 9.17], [0.713, 2.488, 10.982], [2.432, 6.343, 11.404], [1.446, 4.704, 9.265], [6.353, 4.644, 8.234], [8.553, 8.902, 7.48], [9.852, 1.72, 11.376], [1.719, 0.686, 8.579], [9.503, 9.683, 12.272], [8.996, 6.444, 11.907], [8.961, 0.369, 11.328], [4.522, 0.424, 9.933], [10.24, 7.694, 13.824], [2.967, 1.622, 6.01], [2.766, 3.223, 5.699], [8.082, 9.222, 8.977], [2.188, 3.916, 8.068], [8.04, 7.778, 9.764], [9.969, 9.308, 13.755], [8.873, 7.211, 5.451], [7.969, 4.474, 8.445], [9.904, 9.843, 5.439], [2.728, 4.519, 6.652], [6.787, 1.168, 18.993], [0.227, 0.651, 5.98], [0.451, 7.987, 6.82], [4.494, 1.259, 5.516], [5.13, 1.85, 12.284], [9.045, 10.215, 9.837], [8.237, 4.993, 9.952], [2.929, 8.367, 9.388], [1.511, 1.568, 9.912], [6.368, 6.455, 11.15], [8.563, 2.838, 6.057], [2.979, 8.245, 14.617], [8.208, 5.837, 6.027], [6.591, 2.093, 10.009], [2.876, 1.287, 7.604], [2.63, 0.045, 15.906], [8.455, 3.114, 7.671], [5.592, 3.574, 5.923], [1.179, 6.033, 12.365], [9.53, 8.482, 6.266], [0.432, 0.506, 7.595], [6.58, 5.996, 5.98], [1.726, 0.815, 5.318], [2.115, 7.742, 10.672], [4.114, 5.325, 6.914], [0.811, 6.047, 8.606], [7.326, 1.817, 5.642], [10.186, 6.298, 13.008], [3.47, -0.074, 13.408], [2.415, 9.779, 14.46], [5.095, 7.523, 11.282], [1.43, 6.865, 7.354], [6.581, 2.124, 11.648], [1.761, 5.754, 6.203], [7.979, 6.438, 10.651], [0.37, 3.835, 10.095], [8.563, 4.352, 5.371], [4.009, 6.42, 11.969], [5.712, 1.647, 7.755], [4.481, 8.059, 9.878], [5.797, 2.002, 6.184], [7.498, 0.762, 11.898], [2.737, 7.598, 7.985], [9.898, 2.016, 5.676], [7.868, 2.625, 20.774], [9.342, 9.624, 22.158], [0.398, 9.239, 16.863], [9.344, 2.624, 22.158], [1.504, 7.874, 21.055], [5.748, 7.952, 15.661], [0.138, 4.372, 22.526], [2.618, 6.124, 20.77], [5.639, 0.092, 15.256], [5.338, 6.126, 20.576], [8.196, 0.875, 22.587], [2.945, 4.374, 22.584], [7.866, 6.127, 20.774], [4.714, 5.75, 16.768], [1.713, 3.761, 14.256], [1.979, 9.568, 17.916], [0.137, 7.875, 22.529], [3.256, 2.579, 14.539], [5.337, 9.624, 20.577], [4.204, 1.422, 15.864], [8.883, 9.737, 14.88], [0.369, 6.2, 18.525], [0.091, 2.623, 20.57], [5.386, 0.874, 22.533], [2.62, 2.624, 20.77], [8.197, 7.876, 22.587], [4.091, 2.623, 22.16], [3.383, 2.654, 17.436], [6.755, 0.875, 21.062], [2.944, 0.875, 22.584], [7.804, 4.37, 15.999], [8.056, 2.056, 14.325], [6.756, 4.375, 21.06], [1.508, 7.856, 18.955], [6.527, 6.076, 15.716], [9.06, 8.444, 16.715], [0.088, 9.623, 20.571], [1.154, 6.252, 16.61], [0.089, 6.125, 20.572], [8.198, 4.377, 22.586], [3.019, 6.686, 15.996], [6.753, 7.876, 21.064], [1.507, 4.372, 21.055], [1.514, 0.935, 18.7], [5.521, 9.043, 17.438], [8.014, 3.391, 17.695], [9.672, 4.46, 17.907], [4.088, 9.624, 22.161], [6.179, 7.705, 18.665], [5.381, 8.724, 12.284], [1.619, 4.456, 18.922], [5.193, 2.176, 18.549], [1.506, 0.874, 21.054], [9.342, 6.125, 22.158], [9.288, 7.294, 18.263], [5.386, 4.373, 22.531], [3.536, 8.308, 17.3], [4.089, 6.123, 22.161], [5.341, 2.623, 20.576], [7.591, 0.848, 15.653], [6.399, 4.157, 18.778], [8.426, 6.839, 15.734], [2.944, 7.874, 22.582], [4.471, 0.338, 17.818], [0.137, 0.875, 22.526], [7.55, 9.651, 17.198], [0.877, 3.335, 15.994], [8.75, 1.654, 17.149], [1.433, 2.815, 17.873], [2.616, 9.624, 20.771], [7.866, 9.625, 20.774], [5.385, 7.874, 22.536], [8.35, 0.299, 18.547], [7.883, 3.901, 13.928], [7.052, 3.588, 12.135], [4.998, 9.008, 14.204], [2.782, 5.337, 14.525], [6.347, 5.417, 13.958], [0.907, 10.001, 13.975], [4.632, 0.019, 11.774], [6.034, 2.273, 16.654], [5.619, 4.9, 12.3], [9.763, 5.211, 15.961], [9.978, 4.978, 13.955], [5.324, 5.944, 18.654], [3.334, 1.894, 12.825], [1.548, 2.858, 12.33]]}, "run_times": ["melt and quench of 2 cells with the learned potential PET-MAD, 64 runs (159 atoms): 2,486 to 4,878 s each on 4 vCPUs (AMD EPYC, Intel Xeon).", "r²SCAN relaxation, 127 runs (159 atoms): 87 to 1,360 s each on 16 vCPUs (AMD EPYC, Intel Xeon).", "HSE06 single point, 4 runs (159 atoms): 569 to 758 s each on 16 vCPUs (Intel Xeon)."]}